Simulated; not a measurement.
{"formula": "Y3Ni2RhIn3", "space_group": "P-62m", "property": "relaxed structure and formation energy", "method": {"name": "r²SCAN", "program": "dft", "known_error": "On alloys and other crystals with few anions or none in our tests, it missed measured formation enthalpies by 0.05 eV per atom and volumes by 1.5% on average. Its competing phases and elements may have used any of our builds. Put on one zero, their energies agreed within 0.13 meV per atom in nine of ten, but about one magnetic run in fifty ended in another state."}, "notes": ["A learned potential took the relaxation's first steps, and DFT finished it. No distortion of lower symmetry was looked for, except any that an order of spins or orbitals brings, so the crystal may be unstable against one.", "The hull is built from a list of measured and predicted phases of these elements, in the same method. Most of those were relaxed by a learned potential and then loosely by DFT, which in a few left the potential's cell as it was.", "In our tests the cohesive energies of 22 transition metals missed by 0.4 eV per atom on average, and a compound carries its elements' errors in proportion.", "The states at the Fermi level are averaged over about 0.1 eV.", "The formation energy is relative to hcp Y (ferromagnetic in r²SCAN, unlike the real metal; the moments lower that metal by about 40 meV per Y atom), ferromagnetic fcc Ni, fcc Rh and tetragonal In.", "Our list of phases has no other structure of this formula, so none was compared."], "structure": {"cell": {"a": 7.442, "c": 3.853}, "sites": [["Y", "3f", 0.4066, 0, 0], ["Ni", "2d", "1/3", "2/3", 0.5], ["Rh", "1a", 0, 0, 0], ["In", "3g", 0.7378, 0, 0.5]], "relaxed_in": "r²SCAN", "before_relaxation": {"source": "a calculated one from the Open Quantum Materials Database", "space_group": "P-62m", "cell": {"a": 7.471, "c": 3.89}, "sites": [["Y", "3f", 0.4062, 0, 0], ["Ni", "2d", "1/3", "2/3", 0.5], ["Rh", "1a", 0, 0, 0], ["In", "3g", 0.737, 0, 0.5]]}}, "values": {"formation_energy_eV_per_atom": -0.615, "energy_above_hull_meV_per_atom": 36, "cohesive_energy_eV_per_atom": 4.43, "band_gap_eV": 0.0, "states_at_fermi_level_per_eV_per_atom": 0.94, "unenhanced_sommerfeld_coefficient_mJ_per_K2_per_mol_of_atoms": 2.21, "density_g_per_cm3": 7.47, "volume_Å3_per_atom": 20.54, "magnetic_order": "none", "dimensions_of_bonding": 3, "is_polar": false, "nearest_neighbours_Å": {"Rh–In": 2.74, "Ni–In": 2.78, "Y–Ni": 2.97}, "neighbours": {"Y": "4 Ni at 2.97 Å, 1 Rh at 3.03 Å and 6 In (2 at 3.13 and 4 at 3.28 Å)", "Ni": "3 In at 2.78 Å and 6 Y at 2.97 Å", "Rh": "6 In at 2.74 Å and 3 Y at 3.03 Å", "In": "2 Rh at 2.74 Å, 2 Ni at 2.78 Å and 6 Y (2 at 3.13 and 4 at 3.28 Å)"}, "shortest_distances_of_other_pairs_Å": {"In–In": 3.38, "Y–Y": 3.85, "Ni–Ni": 3.85, "Rh–Rh": 3.85}, "lowest_mixture_of_other_formulas": [{"formula": "Y3NiRh2In3", "space_group": "P-62m", "share_of_atoms": 0.5, "formation_energy_eV_per_atom": -0.754, "structure_is_from": "OQMD"}, {"formula": "Y3Ni2In4", "space_group": "P-6", "share_of_atoms": 0.25, "formation_energy_eV_per_atom": -0.593, "structure_is_by_analogy": true}, {"formula": "Y2Ni2In", "space_group": "Cmmm", "share_of_atoms": 0.139, "formation_energy_eV_per_atom": -0.537, "structure_is_from": "the Materials Project"}, {"formula": "YNi2In", "space_group": "Pmma", "share_of_atoms": 0.111, "formation_energy_eV_per_atom": -0.466, "structure_is_by_analogy": true}], "energy_above_that_mixture_meV_per_atom": 36}, "notes_on_the_results": {"notes": ["No lower state came from starting with parallel or opposed spins."]}, "run_times": {"relaxation_and_ground_state": ["The learned potential PET-OMat, first guess at the structure, which DFT may not use (9 atoms): 7 s on 4 vCPUs (Intel Xeon).", "r²SCAN single point, 11 runs: from 11 s (9 atoms, 225 k-points, light settings) to 61 s (18 atoms, 5×5×5 k-mesh, spin-polarised, light settings) on 4 vCPUs, summing to 4.8 min.", "r²SCAN single point, 3 runs (18 atoms, spin-polarised, light settings): from 22 s (5×5×5 k-mesh) to 42 s (162 k-points) on 16 vCPUs (AMD EPYC), summing to 97 s.", "r²SCAN relaxation (9 atoms, 250 k-points, 5 steps): 24 s on 4 vCPUs (AMD EPYC).", "r²SCAN relaxation (9 atoms, 637 k-points, 5 steps): 20 s on 16 vCPUs (AMD EPYC).", "r²SCAN single point with band energies (9 atoms, 270 k-points, bands at 128 k-points): 12 s on 16 vCPUs (AMD EPYC).", "Together these used 56 vCPU-minutes."]}}